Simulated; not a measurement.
{"formula": "KMnF3", "space_group": "Pm-3m", "property": "the elastic constants, and the bulk, shear and Young's moduli", "method": {"name": "small strains, starting from the crystal as relaxed in PBE+D3", "program": "our DFT code", "run_in": "PBE+D3", "as_run": ["Our DFT code strained the relaxed crystal, in PBE+D3."], "in_general": "The cell is strained slightly along each independent direction, its atoms are relaxed, and the elastic constants are read from the stresses, in the ground state's own method and magnetic order. The moduli are Hill's means for a dense polycrystal at 0 K. They say how a perfect crystal gives at first, and nothing of when it yields or breaks. Our DFT code, VASP or ABINIT gives the forces and stresses, and our own scripts fit the constants to them. Outside our DFT code they also relax the atoms, and they correct VASP's stress for its cutoff."}, "notes": ["Our DFT code strained the relaxed crystal, in PBE+D3."], "structure": {"cell": {"a": 4.225}, "sites": [["K", "1a", 0, 0, 0], ["Mn", "1b", 0.5, 0.5, 0.5], ["F", "3c", 0, 0.5, 0.5]], "relaxed_in": "PBE+D3", "starting_structure": "a measured one from the Crystallography Open Database"}, "values": {"bulk_modulus_in_GPa": 62, "shear_modulus_in_GPa": 27, "Young's_modulus_in_GPa": 71}, "notes_on_the_results": {"notes": ["Elastic constants in GPa (atoms relaxed under strains of about 1%): C₁₁ = 107, C₁₂ = 39.4, C₄₄ = 23.3.", "A polycrystal, by Hill's mean: bulk modulus 61.8 GPa, shear modulus 27.0 GPa, Young's modulus 70.7 GPa, Poisson's ratio 0.31."]}, "run_times": {"this_calculation": ["Our DFT code, PBE+D3 relaxation in a fixed cell for the elastic constants, 3 runs (10 atoms, 5×5×5 k-mesh, spin-polarised, 1 step): 4 to 7 s each on 4 vCPUs (AMD EPYC), summing to 18 s."]}}